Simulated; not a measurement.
{"what": "The passage of one Bi atom through monolayer 1H-MoTe₂ with one Mo vacancy.", "series": ["Metals through monolayer 1H-MoTe₂ with one Mo vacancy (the metal changes)", "Bi through openings in monolayer 1H-MoTe₂ (the opening changes)", "Bi through sheets with one metal vacancy (the sheet changes)"], "method": "Plane-wave PAW DFT in our DFT code, with a smooth cutoff about 450 eV, Gaussian smearing of 0.01 eV, a dipole correction and a search for lower electronic states at each minimum and top. Structures, and every value that names no other method, are from r²SCAN+rVV10 on Γ alone, at its own lattice constant. The values of HSE06+rVV10, rev-vdW-DF2, RPBE are single points at those structures, and not their own minima or saddles. HSE06's rVV10 has our DFT code's own fitted damping. RPBE has no dispersion. Each value under energies includes the change that r²SCAN+rVV10 gave on a Γ-centred 3×3 k-mesh. The periodic cell is neutral, with one guest, and the sheet free-standing, with no substrate, metal film or field. Energies are static, with no zero-point or thermal terms, and with collinear spin and no spin–orbit coupling.", "search": "The learned potential PET-MAD-S 1.6 proposed the structures: it dropped the atom on up to ten spots of each face (or of one, where they're alike) and put it at 16 random places in the sheet, all within 2.6 Å of the defect's middle, and relaxed 2 ways through, of which 1 had its minima relaxed in DFT. The minima and tops given here were then relaxed in r²SCAN+rVV10, with every atom free and the cell fixed, the tops by a climbing elastic band. The atom was also dropped into the widest channel in r²SCAN+rVV10 itself. The path is the lowest over all those hops, which may be joined through copies by symmetry. Hops that looked far lower than the highest weren't climbed. No path was tried on which the atom stays behind in place of one of the sheet's, so a lower route may exist.", "lab_check": "The barriers are unchecked, as we found no measured one for a metal's passage through a known opening. Against related measurements, mostly on supported sheets or bulk crystals, r²SCAN+rVV10 missed two of our marks. Taking a top under the free atom's energy plus 0.3 eV as passable, it gave 4 of 5 reported outcomes (3 of them inferred with DFT's help), but not the only one that was blocked, Au at bilayer silica. For K on graphene it gave a binding 46% (0.46 eV) stronger, and a height just over 7% lower, than those on graphite, against marks of 25% and 7%. It met our marks on 6 bond lengths in graphene's holes (1.2% off on average; 4 are EXAFS fits of N-doped carbon powders) and on adatoms' sites and magnetism (5 of 6 right, but not Co's site).", "known_errors": "The search can miss a lower path or minimum. A second one, with other random starts and twice the effort, moved 5 of 58 random cases' barriers by over 0.1 eV: one down by 0.4 eV (53%), and four up by 8 to 14%. Another learned potential led DFT to a barrier over 0.1 eV lower in 2 of 27 (by 4 to 5%), and to such a deeper minimum in 1 of 28 (by 7% of its binding). Cells about twice as large moved 10 barriers by 0.05 eV on average (1.5% of their mean, but 45% of the smallest), and their binding energies by up to 7%, though the cases that depend most on the k-mesh weren't among them. In 4 cases VASP, on the same structures, differed by up to 0.02 eV in the barrier (at most 8%) and up to 0.13 eV in the binding energy (29% of that one).", "definitions": "A minimum counts if the guest has pulled none of the sheet's atoms from its place and lies within 3.4 Å of the defect's axis, or else only where no other was found. A landing is the lowest such one that an atom dropped from that side relaxed into, which can lie within the sheet, or at which the proposed paths stopped at over 2.3 Å from the middle on that side, if the way from there has the same top. A barrier is the path's top over that landing, so it leaves out the energy to get away again afterwards. The binding energy is the free atom's and the empty sheet's, less that of the deepest minimum that counts, which needn't lie on the path. A height is over the sheet's middle plane, as that lies about the atom. The solid metal is rhombohedral Bi.", "empty_sheet": {"cell": "Te42Mo20", "unstrained_lattice_constant_A": 3.54, "faces_are_alike": true, "widest_straight_channel_radius_to_the_nuclei_A": 2.06, "cell_moment_muB": {"r²SCAN+rVV10": 4.0, "HSE06+rVV10": 4.0, "rev-vdW-DF2": 4.0, "RPBE": 4.0}, "highest_filled_and_lowest_empty_level_from_the_upper_vacuum_eV": {"r²SCAN+rVV10": [-4.87, -4.43], "HSE06+rVV10": [-5.09, -4.28]}, "about": "This is the lowest form that was found from starts near the plain cut. One whose atoms have hopped to other sites could be lower.", "largest_move_as_the_opening_relaxed_A": 0.32}, "free_atom_moment_muB": {"r²SCAN+rVV10": 3.0, "HSE06+rVV10": 3.0, "rev-vdW-DF2": 3.0, "RPBE": 3.0}, "outcome": "A trap lies on the path, out of which the atom has to climb about 2.2 eV in r²SCAN+rVV10, more than the barrier from above. In r²SCAN+rVV10 the opening holds the atom 2.3 eV more tightly than the perfect sheet does, so getting away costs more than passing.", "energies": {"barrier_from_above_eV": {"r²SCAN+rVV10": 1.24, "HSE06+rVV10": 1.11, "rev-vdW-DF2": 1.22, "RPBE": 1.37}, "binding_energy_eV": {"r²SCAN+rVV10": 2.68, "HSE06+rVV10": 3.44, "rev-vdW-DF2": 2.93, "RPBE": 1.92}, "top_over_the_free_atom_eV": {"r²SCAN+rVV10": -0.49, "HSE06+rVV10": -1.1, "rev-vdW-DF2": -0.73, "RPBE": 0.19}, "top_over_the_deepest_minimum_eV": {"r²SCAN+rVV10": 2.19, "HSE06+rVV10": 2.33, "rev-vdW-DF2": 2.2, "RPBE": 2.11}, "deepest_minimum_over_the_solid_metal_eV": {"r²SCAN+rVV10": -0.13}, "top_over_the_solid_metal_eV": {"r²SCAN+rVV10": 2.06}, "deepest_minimum_over_an_adatom_on_the_perfect_sheet_eV": {"r²SCAN+rVV10": -2.31, "HSE06+rVV10": -2.96, "rev-vdW-DF2": -2.47, "RPBE": -1.92}, "top_over_an_adatom_on_the_perfect_sheet_eV": {"r²SCAN+rVV10": -0.12, "HSE06+rVV10": -0.63, "rev-vdW-DF2": -0.27, "RPBE": 0.19}}, "agreement": {"barrier_from_above": "The 4 functionals span 0.26 eV (21% of r²SCAN+rVV10's value), and agree on the sign.", "binding_energy": "The 4 functionals span 1.52 eV (57% of r²SCAN+rVV10's value), and agree on the sign.", "top_over_the_free_atom": "The 4 functionals span 1.29 eV (263% of r²SCAN+rVV10's value), and differ in sign."}, "landing_from_above": {"height_A": 2.99, "nearest_neighbours_A": {"Te": [2.83, 2.83, 2.83]}, "guest_hirshfeld_moment_muB": 0.01, "guest_bader_charge_e": 0.45, "largest_move_of_a_sheet_atom_A": 0.87, "cell_moment_muB": {"r²SCAN+rVV10": 1.0, "HSE06+rVV10": 1.0, "rev-vdW-DF2": 1.0, "RPBE": 1.0}, "highest_filled_and_lowest_empty_level_from_the_upper_vacuum_eV": {"r²SCAN+rVV10": [-4.59, -4.18], "HSE06+rVV10": [-4.89, -4.08]}}, "deepest_minimum": {"height_A": -0.0, "nearest_neighbours_A": {"Te": [2.97, 2.97, 2.98, 2.98, 2.99, 2.99]}, "guest_hirshfeld_moment_muB": 0.0, "guest_bader_charge_e": 0.77, "largest_move_of_a_sheet_atom_A": 0.56, "cell_moment_muB": {"r²SCAN+rVV10": 1.0, "HSE06+rVV10": 1.0, "rev-vdW-DF2": 1.0, "RPBE": 1.0}, "highest_filled_and_lowest_empty_level_from_the_upper_vacuum_eV": {"r²SCAN+rVV10": [-4.86, -4.55], "HSE06+rVV10": [-5.17, -4.57]}}, "top_of_the_path": {"height_A": 1.85, "nearest_neighbours_A": {"Te": [2.77, 2.77, 2.78]}, "guest_hirshfeld_moment_muB": 0.6, "guest_bader_charge_e": 0.36, "largest_move_of_a_sheet_atom_A": 1.07, "cell_moment_muB": {"r²SCAN+rVV10": 1.0, "HSE06+rVV10": 1.0, "rev-vdW-DF2": 3.0, "RPBE": 1.0}, "highest_filled_and_lowest_empty_level_from_the_upper_vacuum_eV": {"r²SCAN+rVV10": [-4.6, -4.24], "HSE06+rVV10": [-4.81, -4.21]}, "energy_of_bending_the_sheet_alone_eV": 2.07}, "path": {"about": "From above to below, in r²SCAN+rVV10, without the finer mesh. Energies count from the landing from above, and the images' include the smearing's entropy.", "steps": [{"minimum_eV": 0.0, "height_A": 2.99, "nearest_neighbours_A": {"Te": [2.83, 2.83, 2.83]}}, {"hop": "climbed", "top_eV": 1.17, "images_height_A": [2.99, 1.85, 1.17, 0.65, 0.27, -0.0], "images_eV": [0.0, 1.17, 0.16, -0.55, -0.9, -1.01], "images_cell_moment_muB": [1.0, 1.0, 1.0, 1.0, 1.0, 1.0]}, {"minimum_eV": -1.01, "height_A": -0.0, "nearest_neighbours_A": {"Te": [2.97, 2.97, 2.98, 2.98, 2.99, 2.99]}}, {"hop": "a copy of another by symmetry", "top_eV": 1.17, "images_height_A": [0.0, -0.27, -0.65, -1.17, -1.85, -2.99], "images_eV": [-1.01, -0.9, -0.55, 0.16, 1.17, 0.0], "images_cell_moment_muB": [1.0, 1.0, 1.0, 1.0, 1.0, 1.0]}, {"minimum_eV": 0.0, "height_A": -2.99, "nearest_neighbours_A": {"Te": [2.83, 2.83, 2.83]}}], "crosses_this_far_from_the_axis_A": 0.0}, "structures": {"about": "Cartesian positions in Å, from r²SCAN+rVV10, of the guest and of 24 of the sheet's atoms about its way.", "cell": [[15.928, 3.065, 0.0], [-10.619, 12.261, 0.0], [0.0, 0.0, 18.0]], "empty": ["Te 1.80 -1.00 1.67", "Te 1.80 -1.00 -1.67", "Mo -1.86 3.22 0.00", "Te 0.00 1.91 1.51", "Te 0.00 1.90 -1.51", "Te -1.76 5.14 1.86", "Te -1.76 5.14 -1.86", "Mo 3.71 -0.03 0.00", "Mo 1.85 3.23 0.00", "Te 3.54 2.03 1.79", "Te 3.54 2.03 -1.79", "Te 1.76 5.15 1.86", "Te 1.76 5.15 -1.86", "Te -3.57 -4.09 -1.83", "Mo -1.83 -3.14 0.00", "Te 0.00 -4.06 1.80", "Te 0.00 -4.06 -1.80", "Mo -3.72 -0.03 0.00", "Te -1.80 -1.00 1.67", "Te -1.80 -1.00 -1.67", "Te -3.55 2.03 1.79", "Te -3.55 2.03 -1.79", "Mo 1.83 -3.14 0.00", "Te 3.57 -4.09 -1.83"], "landing_from_above": ["Bi 0.00 0.00 3.20", "Te 2.23 -1.29 2.03", "Te 1.70 -0.98 -1.49", "Mo -1.83 3.20 0.06", "Te 0.00 2.59 2.05", "Te 0.00 1.91 -1.45", "Te -1.83 5.25 1.81", "Te -1.77 5.11 -1.84", "Mo 3.69 0.00 0.05", "Mo 1.82 3.20 0.06", "Te 3.55 2.06 1.82", "Te 3.48 2.03 -1.78", "Te 1.83 5.26 1.80", "Te 1.77 5.12 -1.84", "Te -3.52 -4.08 -1.84", "Mo -1.80 -3.19 0.05", "Te 0.01 -4.12 1.84", "Te 0.01 -4.04 -1.80", "Mo -3.70 -0.02 0.05", "Te -2.23 -1.29 2.03", "Te -1.70 -0.98 -1.49", "Te -3.57 2.05 1.82", "Te -3.49 2.01 -1.77", "Mo 1.82 -3.18 0.05", "Te 3.54 -4.09 -1.83"], "deepest_minimum": ["Bi -0.01 0.01 0.00", "Te 2.02 -1.17 1.82", "Te 2.02 -1.17 -1.82", "Mo -1.80 3.30 0.00", "Te 0.00 2.36 1.83", "Te 0.00 2.36 -1.83", "Te -1.79 5.23 1.86", "Te -1.79 5.23 -1.86", "Mo 3.72 -0.04 0.00", "Mo 1.82 3.25 0.00", "Te 3.52 2.05 1.77", "Te 3.52 2.05 -1.78", "Te 1.80 5.23 1.83", "Te 1.80 5.23 -1.83", "Te -3.61 -4.16 -1.83", "Mo -1.89 -3.21 0.00", "Te 0.01 -4.08 1.78", "Te 0.01 -4.08 -1.78", "Mo -3.76 -0.11 0.00", "Te -2.04 -1.18 1.83", "Te -2.04 -1.18 -1.83", "Te -3.50 2.01 1.75", "Te -3.51 2.01 -1.75", "Mo 1.91 -3.20 0.00", "Te 3.62 -4.18 -1.83"], "top_of_the_path": ["Bi 0.01 0.04 2.07", "Te 2.37 -1.41 2.07", "Te 1.71 -1.00 -1.46", "Mo -1.82 3.30 0.06", "Te 0.00 2.82 2.06", "Te 0.00 2.01 -1.42", "Te -1.84 5.34 1.83", "Te -1.77 5.15 -1.87", "Mo 3.72 -0.07 0.06", "Mo 1.80 3.31 0.06", "Te 3.52 2.05 1.80", "Te 3.44 2.01 -1.73", "Te 1.84 5.36 1.82", "Te 1.77 5.17 -1.87", "Te -3.52 -4.07 -1.83", "Mo -1.82 -3.23 0.09", "Te 0.02 -4.17 1.86", "Te 0.02 -4.04 -1.76", "Mo -3.73 -0.10 0.06", "Te -2.36 -1.41 2.06", "Te -1.72 -1.01 -1.48", "Te -3.53 2.02 1.79", "Te -3.46 1.98 -1.73", "Mo 1.84 -3.22 0.09", "Te 3.53 -4.10 -1.82"]}, "run_times": ["relaxation with r²SCAN+rVV10 in our DFT code (3 atoms): 9 s on 8 vCPUs (AMD EPYC).", "starting structures, relaxed by the learned potential PET-MAD-S 1.6 (62 atoms): 40 s on 4 vCPUs (AMD EPYC).", "r²SCAN+rVV10 relaxations in our DFT code, with searches for lower electronic states, 27 runs (62 to 63 atoms): 270 to 4,029 s each on 16 vCPUs (AMD EPYC, AMD EPYC 9755, Intel Xeon).", "a search for resting places and paths, by the learned potential PET-MAD-S 1.6 (63 atoms): 202 s on 8 vCPUs (Intel Xeon).", "r²SCAN+rVV10 climbing elastic band in our DFT code, with a search for lower electronic states at its top, 2 runs (63 atoms): 2,384 to 2,735 s each on 16 vCPUs (Intel Xeon).", "single points in our DFT code, with searches for lower electronic states, by r²SCAN+rVV10, rev-vdW-DF2, RPBE, 5 runs (1 to 63 atoms): 51 to 5,191 s each on 16 vCPUs (AMD EPYC, Intel Xeon).", "HSE06+rVV10 single point in our DFT code, started from r²SCAN+rVV10's, with searches for lower electronic states, 3 runs (63 atoms): 96 to 118 s each on one H100.", "single points in our DFT code, with searches for lower electronic states, by r²SCAN+rVV10 (62 atoms): 736 s on 16 vCPUs (Intel Xeon).", "HSE06+rVV10 single point in our DFT code, started from r²SCAN+rVV10's, with searches for lower electronic states, 2 runs (1 to 62 atoms): 17 to 86 s each on one H200.", "r²SCAN+rVV10 relaxation of the solid metal in our DFT code (2 atoms): 22 s on 8 vCPUs (AMD EPYC)."]}